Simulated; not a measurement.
{"formula": "Ti2RuB2", "space_group": "P4/mbm", "property": "orbital make-up of the electronic states", "method": {"name": "r²SCAN, with Löwdin's projections of the states", "program": "our DFT code", "known_error": "In our tests on 61 crystals, our DFT code and VASP agreed within 0.05 eV on a centre and 1 point on a share nine times in ten, but another choice of orbitals often changes a share by 10 to 60% of itself, and typically moves a centre by 0.1 eV, or by 0.3 for an early metal's d and 0.7 for a metal's p."}, "notes": ["Our DFT code projects the states on free atoms' orbitals, made orthogonal by Löwdin's method, and our own script averages over energy, so counts and shares are approximate.", "A shell's centre is the mean energy of the middle 80% of its filled states, over all its element's atoms, and its marks are the means around their 10% and 90% points. Its count includes its share of the bonds, so a formally empty shell has one too.", "Energies are from the Fermi level, and states are counted down to −12 eV, or −17 for Ti 3d and B 2p. A shell may have gaps between its marks, so its centre is a mean and needn't be a level. Weight in a distant band can pull a mark far out, and the centre too.", "Densities of states are of both spins, and are converged to about 5%, except beside narrow peaks and in dips. Those at the Fermi level are averaged over about 0.1 eV, so beside a steep edge they take in its tail.", "The rest of the states lies in shells that aren't named, such as most elements' outer s, or in no orbital, as between the atoms. Most metals' empty p shells aren't projected on, so their neighbours' counts and shares take in part of that weight."], "values": {"filled_shells": {"Ti 3d": {"electrons_per_atom": 2.8, "centre_eV": -2.66, "lower_mark_eV": -6.1, "upper_mark_eV": -0.7}, "Ru 4d": {"electrons_per_atom": 7.2, "centre_eV": -3.27, "lower_mark_eV": -5.3, "upper_mark_eV": -1.6}, "B 2p": {"electrons_per_atom": 2.7, "centre_eV": -3.55, "lower_mark_eV": -6.9, "upper_mark_eV": -1.4}}, "states_at_the_fermi_level_per_eV_per_atom": 0.17, "mean_states_per_eV_per_atom_in_ranges_from_the_fermi_level": {"−1.5 to 0 eV": 0.36, "−0.3 to 0 eV": 0.27, "0 to 0.3 eV": 0.099, "0 to 1.5 eV": 0.62}, "shares_at_the_fermi_level_percent": {"Ti 3d": 66, "Ru 4d": 18, "B 2p": 12, "the rest": 4}, "states_at_the_fermi_level_per_eV_per_atom_of_its_element": {"Ti 3d": 0.27, "Ru 4d": 0.15, "B 2p": 0.05}}, "structure": {"cell": {"a": 5.848, "c": 3.182}, "sites": [["Ti", "4g", 0.1777, 0.6777, 0], ["Ru", "2b", 0, 0, 0.5], ["B", "4h", 0.3908, 0.8908, 0.5]], "relaxed_in": "r²SCAN", "starting_structure": "a calculated one from the Alexandria database"}, "ground_state": {"method": "r²SCAN", "program": "our DFT code", "energy_above_hull_meV_per_atom": 48, "magnetic_order": "none"}, "notes_on_the_results": {"notes": ["Within 1.5 eV of the Fermi level the density of states, per eV and atom and averaged over about 0.1 eV, is highest (1.20) at +1.15 eV. Within 1.5 eV of the Fermi level it is lowest (0.091) at +0.15 eV."]}, "run_times": {"this_property": ["Our DFT code, r²SCAN single point with density of states (10 atoms, 396 k-points, 2,541-point k-mesh for the density of states): 10 s on 16 vCPUs (AMD EPYC)."]}}